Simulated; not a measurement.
{"material": "amorphous Hf₅₄Ta₃₈Si₈ oxide", "family": "amorphous high-κ oxides", "design": {"base": "Hf", "second": "Ta", "second_percent": 38, "third": "Si", "third_percent": 8, "fourth": null, "fourth_percent": 0, "nitrogen": 0}, "nominal_atomic_percent": {"Hf": 16.93, "O": 68.65, "Si": 2.51, "Ta": 11.91}, "method": "The learned potential PET-MAD-S 1.6 cooled 6 melts of about 100 atoms (starting temperature 4300 to 4500 K) at 95 to 99 K/ps, with its pressure corrected to DFT's, to 45% of their starting temperature, and then to 300 K in a few ps. r²SCAN+rVV10 then relaxed each glass's atoms and volume at 0 K. Springs kept the hot anions from pairing. So fast a quench leaves more disorder than a real glass has, and the composition may really crystallise or unmix. VASP then calculated the cells in r²SCAN+rVV10 at one k-point, without spin. A cell counts as relaxed if no force is over 0.15 eV/Å. A learned potential proposes how the ions follow a strain or a field, and directions in which it slides are pinned. That can leave one cell's modulus a fifth too high. The moduli are Voigt's averages, an upper bound. Neighbours are counted within 1.32 times the cation's usual distance to its three nearest anions, and their means are over the cations. The mean bond length averages each kind of bond's median. The formation energy is from the elements' crystals and molecules, whose runs had their own cutoff and k-meshes, with no correction. The electrons' responses are plain r²SCAN's. The spectrum is of independent electrons on a finer mesh, with the empty bands raised by HSE06's shift. Tauc's line is fitted where α is 30,000 to 200,000 per cm, and no gap is given where it ends well below the cells' lowest transitions. The index is at 633 nm, from ε∞ in a finite field, with that spectrum's dispersion.", "check_against_measurements": {"summary": "Against measurements on dense films and bulk glasses of oxides and oxynitrides, this method's mean error, and its root-mean-square error in a change, were: density 1% low and 5% (45 cases); Young's modulus 18% low and 21% (29 cases); index 1% high and 3% (34 cases); dielectric constant κ 3% low and 37% (76 cases); Tauc gap 13% low and 23% (31 cases, and 1 with no value). Over amorphous materials of all sorts, they were 1% high and 2% for 50 bond lengths, and 1% high and 13% for 53 coordination numbers. No formation energy or thermal conductivity was compared.", "properties": {"density": {"bar": "met", "least_change_taken_as_resolved": "12%"}, "Young's modulus": {"bar": "missed, with an error in a change of 21% (23% among films), against a bar of 11% and 64% for predicting no change", "least_change_taken_as_resolved": "26%"}, "refractive index": {"bar": "missed, with an error in a change of 4.1% among films, against a bar of 3.5% and 19% for predicting no change", "least_change_taken_as_resolved": "7%"}, "dielectric constant κ": {"bar": "missed, with an error in a change of 37% (45% among films), against a bar of 15% and 90% for predicting no change", "least_change_taken_as_resolved": "57%"}, "Tauc gap": {"bar": "missed, with an error in a change of 23%, against a bar of 9% and 39% for predicting no change", "least_change_taken_as_resolved": "26%"}, "mean bond length": {"bar": "missed, with an error in a change of 2.7% among films, against a bar of 2% and 22% for predicting no change", "least_change_taken_as_resolved": "4%"}, "mean coordination number": {"bar": "missed, with an error in a change of 13% (15% among films), against a bar of 10% and 69% for predicting no change", "least_change_taken_as_resolved": "17%"}}}, "density_g_per_cm3": {"mean": 8.131, "standard_error": 0.105, "cells": 6}, "youngs_modulus_gpa": {"mean": 120.937, "standard_error": 6.612, "cells": 5}, "refractive_index": {"mean": 2.044, "standard_error": 0.017, "cells": 4}, "static_dielectric_constant": {"mean": 16.422, "standard_error": 0.811, "cells": 4}, "tauc_gap_ev": {"mean": 4.993, "standard_error": 0.024, "cells": 4}, "mean_coordination": {"mean": 5.894, "standard_error": 0.058, "cells": 6}, "mean_bond_length_angstrom": {"mean": 2.023, "standard_error": 0.003, "cells": 6}, "formation_energy_ev_per_atom": {"mean": -3.375, "standard_error": 0.008, "cells": 6}, "reuss_lower_bound_on_youngs_modulus_gpa": 109.734, "neighbours": {"Hf": {"O": {"number": 6.216, "median_distance_angstrom": 2.092}}, "O": {"Hf": {"number": 1.531, "median_distance_angstrom": 2.092}, "Si": {"number": 0.147, "median_distance_angstrom": 1.634}, "Ta": {"number": 1.012, "median_distance_angstrom": 1.974}}, "Si": {"O": {"number": 4.067, "median_distance_angstrom": 1.634}}, "Ta": {"O": {"number": 5.819, "median_distance_angstrom": 1.974}}}, "spectrum": {"note": "Near and below the gap it includes the defect states that so fast a quench leaves.", "photon_energy_ev": [4.0, 4.5, 5.0, 5.5, 6.0, 6.5, 7.0, 7.5, 8.0], "epsilon_2": [0.0, 0.0, 0.034, 0.442, 1.565, 3.109, 4.23, 4.641, 4.78]}, "notes_on_the_results": {"remarks": ["Cell 4 gave no elastic constants. They came out unstable, which this method's noise can cause.", "HSE06's highest filled and lowest empty levels at Γ, which may be a defect's, lie 4.78, 4.98, 4.94, 5.05 eV apart in the cells. It puts the six levels on each side of the gap 1.09 eV further apart, on average, than r²SCAN does.", "Tauc's line is fitted to the cells' mean r²SCAN spectrum of independent electrons, raised by that much, where α is 30,000 to 200,000 cm⁻¹. α first reaches 10,000 cm⁻¹ at 5.15 eV and 100,000 cm⁻¹ at 5.75 eV.", "The cells' own indices are 2.020, 2.053, 2.014, 2.089, and those cells' mean density is 8.067 g/cm³."]}, "run_times": ["melt and quench on the learned potential PET-MAD-S 1.6 (with VASP's single points, to correct its pressure), 6 runs (99 to 102 atoms): 6,187 to 8,347 s each on 4 vCPUs (AMD EPYC).", "r²SCAN+rVV10 relaxation in VASP, 6 runs (99 to 102 atoms): 385 to 1,902 s each on 16 vCPUs (AMD EPYC, Intel Xeon).", "r²SCAN response to a field in VASP, 4 runs (99 to 102 atoms): 1,108 to 2,373 s each on 16 vCPUs (AMD EPYC, Intel Xeon).", "r²SCAN+rVV10 force constants in VASP, 4 runs (99 to 102 atoms): 701 to 1,036 s each on 16 vCPUs (AMD EPYC, Intel Xeon).", "r²SCAN+rVV10 elastic constants in VASP, 5 runs (99 to 102 atoms): 807 to 1,515 s each on 16 vCPUs (AMD EPYC, Intel Xeon).", "HSE06 levels in VASP, 4 runs (99 to 102 atoms): 252 to 346 s each on 16 vCPUs (AMD EPYC, Intel Xeon).", "r²SCAN optical spectrum in VASP, 4 runs (99 to 102 atoms): 746 to 1,171 s each on 16 vCPUs (AMD EPYC).", "r²SCAN+rVV10 elastic constants in VASP, with no result: 1,019 s on 16 vCPUs (AMD EPYC)."]}